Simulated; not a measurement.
{"formula": "Y2CoIr", "space_group": "Fm-3m", "property": "plasma frequency and Fermi velocity", "method": {"name": "r²SCAN", "program": "The DFT code and BoltzTraP2 26.3.1", "known_error": "In our tests on 28 metals, its plasma frequencies missed the measured ones by 13% in the median and were mostly too high, most of all in the magnets Fe and FeSn, at 1.7 and 2.6 times the measured."}, "notes": ["BoltzTraP2 interpolated the bands from 135 irreducible k-points. The sums over the Fermi surface are at 300 K, without spin–orbit coupling, averaged over magnetic domains. The plasma frequency is Drude's, unscreened. All electrons are taken to have one mean free path λ, which isn't calculated. Correlations that make electrons heavier are left out.", "These are the figures of the magnetic order that is given, and can change much with that order.", "The remaining notes are on the crystal's structure and ground state.", "r²SCAN puts the magnetic metals Cr, Fe and Co too low in energy beside many of their compounds, so one that has been made can seem unstable, most of all where that element is among its competing phases.", "r²SCAN can give a metal moments that are too large, or that the real one lacks, and can choose the wrong order."], "caution": "The crystal's structure or ground state is in some doubt; see the notes after the results.", "values": {"plasma_frequency_eV": 3.53, "rms_fermi_velocity_1e5_m_per_s": 5.38, "resistivity_times_mean_free_path_1e-16_ohm_m2": 22.2}, "structure": {"cell": {"a": 6.813}, "sites": [["Y", "8c", 0.25, 0.25, 0.25], ["Co", "4a", 0, 0, 0], ["Ir", "4b", 0.5, 0.5, 0.5]], "relaxed_in": "r²SCAN", "starting_structure": "a calculated one from the Alexandria database"}, "ground_state": {"method": "r²SCAN", "program": "dft", "energy_above_hull_meV_per_atom": 54, "magnetic_order": "antiferromagnetic"}, "notes_on_the_results": {"notes": ["On their own k-mesh, these sums have 0.32 states per eV and atom at the Fermi level.", "The remaining notes are on the crystal's structure and ground state.", "In its magnetic order, a distortion strains the crystal by up to 0.2%, which is averaged out in the structure that is given."]}, "run_times": {"this_property": ["r²SCAN single point with band energies, 3 runs (8 atoms, 500 k-points, spin-polarised): from 9 s (bands at 60 k-points) to 20 s (bands at 320 k-points) on 16 vCPUs, summing to 47 s.", "BoltzTraP2, band interpolation and Boltzmann transport, 2 runs (8 atoms, 8 bands): 4 s (60 irreducible k-points) and 5 s (135 irreducible k-points) on 4 vCPUs (AMD EPYC).", "Together these used 13 vCPU-minutes."]}}